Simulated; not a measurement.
{"formula": "Ca2AgAuSb2", "space_group": "Pm", "property": "relaxed structure and formation energy", "method": {"name": "r²SCAN+rVV10", "program": "dft"}, "notes": ["A learned potential took the relaxation's first steps, and DFT finished it. No distortion of lower symmetry was looked for, except any that an order of spins or orbitals brings, so the crystal may be unstable against one.", "The values with spin–orbit coupling rest on a further run, with no atom moved. All the others leave it out.", "The hull is built from a list of measured and predicted phases of these elements, in the same method. Most of those were relaxed by a learned potential and then loosely by DFT, which in a few left the potential's cell as it was.", "In our tests the cohesive energies of 22 transition metals missed by 0.4 eV per atom on average, and a compound carries its elements' errors in proportion.", "A label such as Ca1 counts that element's sites, in the structure's order.", "The formation energy is relative to fcc Ca, fcc Ag, fcc Au and rhombohedral Sb.", "Our list of phases has no other structure of this formula, so none was compared."], "caution": "Some of these results are doubtful; see the notes after them.", "structure": {"cell": {"a": 8.261, "b": 4.768, "c": 15.818, "beta": 100.03}, "sites": [["Ca", "1a", 0, 0, 0], ["Ca", "1a", 0.2485, 0, 0.7498], ["Ca", "1a", 0.4979, 0, 0.4986], ["Ca", "1a", 0.7486, 0, 0.2493], ["Ca", "1b", 0.246, 0.5, 0.2484], ["Ca", "1b", 0.4951, 0.5, 0.9969], ["Ca", "1b", 0.7462, 0.5, 0.7486], ["Ca", "1b", 0.9968, 0.5, 0.4995], ["Ag", "1a", 0.4346, 0, 0.3109], ["Ag", "1a", 0.6842, 0, 0.0609], ["Ag", "1a", 0.9349, 0, 0.8116], ["Ag", "1b", 0.9352, 0.5, 0.312], ["Au", "1a", 0.1867, 0, 0.5631], ["Au", "1b", 0.1866, 0.5, 0.0615], ["Au", "1b", 0.4344, 0.5, 0.8096], ["Au", "1b", 0.6839, 0.5, 0.5624], ["Sb", "1a", 0.1227, 0, 0.3744], ["Sb", "1a", 0.373, 0, 0.1238], ["Sb", "1a", 0.6225, 0, 0.8735], ["Sb", "1a", 0.8726, 0, 0.6239], ["Sb", "1b", 0.1221, 0.5, 0.8739], ["Sb", "1b", 0.3721, 0.5, 0.6237], ["Sb", "1b", 0.6221, 0.5, 0.3736], ["Sb", "1b", 0.8719, 0.5, 0.1237]], "relaxed_in": "r²SCAN+rVV10", "before_relaxation": {"source": "a calculated one from the Open Quantum Materials Database", "space_group": "Pm", "cell": {"a": 8.359, "b": 4.825, "c": 16.001, "beta": 100.01}, "sites": [["Ca", "1a", 0, 0, 0], ["Ca", "1a", 0.2492, 0, 0.7494], ["Ca", "1a", 0.4978, 0, 0.4993], ["Ca", "1a", 0.7481, 0, 0.2495], ["Ca", "1b", 0.2463, 0.5, 0.2482], ["Ca", "1b", 0.4945, 0.5, 0.9977], ["Ca", "1b", 0.7452, 0.5, 0.7485], ["Ca", "1b", 0.997, 0.5, 0.4995], ["Ag", "1a", 0.4345, 0, 0.3114], ["Ag", "1a", 0.6844, 0, 0.0612], ["Ag", "1a", 0.9349, 0, 0.8115], ["Ag", "1b", 0.9351, 0.5, 0.3118], ["Au", "1a", 0.1857, 0, 0.5624], ["Au", "1b", 0.1854, 0.5, 0.0614], ["Au", "1b", 0.4343, 0.5, 0.8107], ["Au", "1b", 0.6844, 0.5, 0.5621], ["Sb", "1a", 0.1225, 0, 0.374], ["Sb", "1a", 0.3728, 0, 0.1241], ["Sb", "1a", 0.6226, 0, 0.874], ["Sb", "1a", 0.8726, 0, 0.6241], ["Sb", "1b", 0.1217, 0.5, 0.8738], ["Sb", "1b", 0.3719, 0.5, 0.6239], ["Sb", "1b", 0.6219, 0.5, 0.3737], ["Sb", "1b", 0.8716, 0.5, 0.1239]]}}, "values": {"formation_energy_eV_per_atom": -0.814, "energy_above_hull_meV_per_atom": 43, "cohesive_energy_eV_per_atom": 3.65, "band_gap_eV": 0.0, "states_at_fermi_level_per_eV_per_atom": 0.01, "unenhanced_sommerfeld_coefficient_mJ_per_K2_per_mol_of_atoms": 0.02, "density_g_per_cm3": 6.8, "volume_Å3_per_atom": 25.56, "magnetic_order": "none", "formation_energy_with_spin_orbit_eV_per_atom": -0.817, "band_gap_with_spin_orbit_eV": 0.0, "states_at_fermi_level_with_spin_orbit_per_eV_per_atom": 0.018, "dimensions_of_bonding": 3, "is_polar": true, "nearest_neighbours_Å": {"Au–Sb": 2.9, "Ca–Au": 2.9, "Ag–Sb": 2.91, "Ca–Ag": 2.92}, "neighbours": {"Ca1, Ca6 and Ca7": "2 Au at 2.90 to 2.92 Å, 2 Ag at 2.93 to 2.94 Å and 6 Sb at 3.35 to 3.40 Å", "Ca2 and Ca3": "3 Au at 2.90 to 2.93 Å, 1 Ag at 2.92 Å and 6 Sb at 3.36 to 3.38 Å", "Ca4": "4 Ag (2 at 2.92 and 2 at 2.93 Å) and 6 Sb (5 at 3.37 and 1 at 3.38 Å)", "Ca5": "1 Au at 2.91 Å, 3 Ag at 2.92 Å and 6 Sb (1 at 3.36, 2 at 3.37 and 3 at 3.38 Å)", "Ca8": "1 Ag at 2.92 Å, 3 Au at 2.93 Å and 6 Sb (2 at 3.36, 1 at 3.37 and 3 at 3.38 Å)", "Ag1, Ag2, Ag3 and Ag4": "4 Sb at 2.91 to 2.93 Å and 4 Ca at 2.92 to 2.94 Å", "Au1, Au2, Au3 and Au4": "4 Sb at 2.90 to 2.94 Å and 4 Ca at 2.90 to 2.93 Å", "Sb1, Sb7 and Sb8": "3 Ag at 2.92 to 2.93 Å, 1 Au at 2.94 Å and 6 Ca at 3.36 to 3.40 Å", "Sb2, Sb3 and Sb5": "2 Ag at 2.91 to 2.92 Å, 2 Au at 2.92 to 2.93 Å and 6 Ca at 3.35 to 3.40 Å", "Sb4": "3 Au at 2.92 Å, 1 Ag at 2.92 Å and 6 Ca (2 at 3.36, 3 at 3.37 and 1 at 3.38 Å)", "Sb6": "4 Au (3 at 2.90 and 1 at 2.91 Å) and 6 Ca (2 at 3.37 and 4 at 3.38 Å)"}, "lowest_mixture_of_other_formulas": [{"formula": "CaAgSb", "space_group": "P-62m", "share_of_atoms": 0.5, "formation_energy_eV_per_atom": -0.805, "structure_is_by_analogy": true}, {"formula": "CaAuSb", "space_group": "P6_3mc", "share_of_atoms": 0.5, "formation_energy_eV_per_atom": -0.91, "structure_is_from": "OQMD"}], "energy_above_that_mixture_meV_per_atom": 43}, "notes_on_the_results": {"notes": ["The states at the Fermi level are averaged over about 0.1 eV. The mesh of k-points doesn't resolve so few, so they and the Sommerfeld coefficient are only rough.", "The CaAgSb in the mixture lies 8 meV per atom below a measured form, which is in space group Pnma (COD 1509165).", "No lower state came from starting with parallel spins.", "Any gap is under 0.05 eV, as the valence and conduction bands touch or nearly do. They are at most 0.01 eV apart.", "With spin–orbit coupling it has no gap, as the valence and conduction bands overlap by at least 0.11 eV. Without it there is none, as they touch.", "Its bands, in r²SCAN+rVV10, touch or overlap only slightly, and that functional can close a real gap."], "on_the_method": {"known_error": "On compounds with a large volume per atom in our tests, it missed measured formation enthalpies by 0.06 eV per atom and volumes by 1.7% on average. Its competing phases and elements may have used any of our builds. Put on one zero, their energies agreed within 0.13 meV per atom in nine of ten, but about one magnetic run in fifty ended in another state."}}, "run_times": {"relaxation_and_ground_state": ["The learned potential PET-MAD, first guess at the structure, which DFT may not use (24 atoms): 17 s on 4 vCPUs (AMD EPYC).", "r²SCAN+rVV10 single point, 5 runs (24 atoms): from 17 s (60 k-points, light settings) to 46 s (162 k-points) on 16 vCPUs (AMD EPYC), summing to 2.3 min.", "r²SCAN+rVV10 relaxation (24 atoms, 70 k-points, 4 steps): 43 s on 16 vCPUs (AMD EPYC).", "r²SCAN+rVV10 single point with band energies, 2 runs (24 atoms, 64 k-points): 43 s (bands at 21 k-points) and 1.8 min (bands at 128 k-points) on 16 vCPUs (AMD EPYC).", "r²SCAN+rVV10 single point with density of states (24 atoms, 32 k-points, 256-point k-mesh for the density of states): 1.7 min on 16 vCPUs (AMD EPYC).", "r²SCAN+rVV10+SOC single point with density of states (24 atoms, 32 k-points, 256-point k-mesh for the density of states): 20 min on 16 vCPUs (AMD EPYC).", "r²SCAN+rVV10+SOC single point with band energies (24 atoms, 32 k-points, bands at 13 k-points): 88 s on 16 vCPUs (AMD EPYC).", "Together these used 7.8 vCPU-hours."]}}